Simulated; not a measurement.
{"formula": "SrLaMgRuO6", "space_group": "Pc", "property": "lattice thermal conductivity", "of": {"temperature_K": 300}, "method": {"name": "the phonons' Boltzmann equation with three-phonon, four-phonon and isotope scattering but none by spins, and wave-like tunnelling between branches, on forces from r²SCAN", "program": "The DFT code, phono3py 4.13 and FourPhonon 1.3, with our own scripts for the force constants", "known_error": "In our test of r²SCAN near 300 K on 44 crystals that are bonded in three dimensions, it lay typically 13% above single crystals' measured values and 50% above polycrystals', and one in ten was off by a factor of 2. None of those was a metal or a magnet, or held hydrogen."}, "notes": ["The crystal is taken as perfectly ordered, and any mixing of its elements on one kind of site, as in a solid solution, would usually lower the conductivity, and greatly if their masses differ widely.", "The conductivity is a mean over directions, for the perfect lattice as it is at 0 K, whether or not that survives to this temperature.", "The force constants were fitted to the forces in 70 randomly displaced supercells, with Born charges found by perturbation theory with PBEsol+U, on the crystal as relaxed in that, with a U of 3.5 eV on Ru.", "The forces are those of the antiferromagnetic state that was calculated, at 0 K. Heat that the spins carry is left out, and so is their scattering of phonons. That scattering would lower the lattice's part, above all where the spins are disordered. In our test at 300 K, MnF₂, MnO and MnTe, and NiO and Fe₂O₃ with a U, came out at 0.7 to 1.4 times their measured conductivities, but Cr₂O₃ at 3.4 times.", "The strongest bonds set the cubic forces' share, which says little of a loosely held atom.", "The carriers' medians are weighted by the heat that each mode carries, and that of the free path needn't be the product of the other two. These medians follow whichever modes still carry the heat, so more scattering can raise them.", "Branches are counted from the lowest at each wavevector.", "The phonons' mesh has 405 wavevectors, and a listed mode's share of the heat is that of all its equivalent wavevectors together. The modes nearest Γ also stand for the longer waves that the mesh misses, so their shares, and those of the lowest frequencies, depend on the mesh.", "Tunnelling between branches is in the conductivity, and is left out of the shares of the heat and of the medians.", "The heat capacity and the diffusivity too are the vibrations' alone.", "Wavevectors q are in the reciprocal axes of the conventional cell.", "The remaining notes are on the crystal's structure and ground state.", "r²SCAN can choose the wrong magnetic order, or give one to a crystal that really has none."], "caution": "The crystal's structure or ground state is in some doubt; see the notes after the results.", "values": {"conductivity_W_per_m_K": 3.5, "conductivity_by_axis_W_per_m_K": {"a": 3.7, "b": 3.2, "c": 3.8}, "principal_conductivities_W_per_m_K": [3.2, 3.4, 3.8], "isotopically_pure_conductivity_W_per_m_K": 3.5, "conductivity_in_100_nm_grains_W_per_m_K": 2.3, "conductivity_by_axis_within_one_100_nm_grain_W_per_m_K": {"a": 2.4, "b": 2.2, "c": 2.4}, "frequency_below_which_heat_is_carried_in_100_nm_grains_cm-1": {"50%": 62, "90%": 301}, "percent_of_heat_by_the_lowest_three_branches_in_100_nm_grains": 72, "lattice_thermal_diffusivity_mm2_per_s": 1.3, "isochoric_heat_capacity_MJ_per_m3_K": 2.68, "heat_carriers": {"median_free_path_nm": 55, "median_speed_km_per_s": 3.2, "median_lifetime_ps": 13, "percent_of_heat_capacity_that_carries_half_the_heat": 0.28}, "frequency_below_which_heat_is_carried_cm-1": {"50%": 52, "90%": 179}, "percent_of_heat_by_frequency_cm-1": {"0 to 50": 37, "50 to 100": 49, "100 to 150": 3, "150 to 200": 3, "200 to 250": 1, "250 to 300": 1, "300 to 350": 2, "over 350": 4}, "percent_of_heat_by_branch": {"1": 26, "2": 30, "3": 26, "4": 1, "5": 3, "6": 1, "7 to 60": 14}, "modes_that_carry_the_most_heat": [{"branch": 3, "at": "q = (1/9, 0, −1/5)", "equivalent_wavevectors": 2, "frequency_cm-1": 51, "speed_km_per_s": 6.3, "lifetime_ps": 30, "percent_of_heat": 6.2}, {"branch": 3, "at": "q = (1/9, 0, 0)", "equivalent_wavevectors": 2, "frequency_cm-1": 52, "speed_km_per_s": 6.0, "lifetime_ps": 23, "percent_of_heat": 4.5}, {"branch": 2, "at": "q = (0, 1/9, 0)", "equivalent_wavevectors": 2, "frequency_cm-1": 25, "speed_km_per_s": 3.6, "lifetime_ps": 62, "percent_of_heat": 3.7}, {"branch": 3, "at": "q = (1/9, 1/9, −1/5)", "equivalent_wavevectors": 4, "frequency_cm-1": 63, "speed_km_per_s": 5.5, "lifetime_ps": 14, "percent_of_heat": 3.4}, {"branch": 3, "at": "q = (1/9, 1/9, 0)", "equivalent_wavevectors": 4, "frequency_cm-1": 64, "speed_km_per_s": 5.3, "lifetime_ps": 12, "percent_of_heat": 3.0}, {"branch": 3, "at": "q = (0, 0, 1/5)", "equivalent_wavevectors": 2, "frequency_cm-1": 53, "speed_km_per_s": 5.8, "lifetime_ps": 16, "percent_of_heat": 2.9}, {"branch": 2, "at": "q = (0, 0, 1/5)", "equivalent_wavevectors": 2, "frequency_cm-1": 31, "speed_km_per_s": 3.6, "lifetime_ps": 41, "percent_of_heat": 2.8}, {"branch": 1, "at": "q = (1/9, 1/9, −1/5)", "equivalent_wavevectors": 4, "frequency_cm-1": 34, "speed_km_per_s": 3.2, "lifetime_ps": 32, "percent_of_heat": 2.7}], "heat_capacity_weighted_anharmonic_linewidth_percent_of_frequency": 2.6, "cubic_forces_at_classical_thermal_displacements_percent_of_harmonic": 14, "four_phonon_percent_of_heat_carrying_phonons_scattering": 7, "tunnelling_percent_of_conductivity": 12}, "structure": {"cell": {"a": 5.578, "b": 5.581, "c": 9.638, "beta": 125.26}, "sites": [["Sr", "2a", 0, 0.2258, 0], ["La", "2a", 0.4902, 0.2804, 0.5006], ["Mg", "2a", 0.7459, 0.2472, 0.2502], ["Ru", "2a", 0.2462, 0.2494, 0.75], ["O", "2a", 0.0103, 0.4689, 0.7818], ["O", "2a", 0.0745, 0.0278, 0.2865], ["O", "2a", 0.4304, 0.4816, 0.2159], ["O", "2a", 0.485, 0.0398, 0.713], ["O", "2a", 0.5471, 0.2641, 0.9928], ["O", "2a", 0.9294, 0.2413, 0.5064]], "relaxed_in": "r²SCAN", "starting_structure": "a calculated one from the Materials Project"}, "ground_state": {"method": "r²SCAN", "program": "dft", "energy_above_hull_meV_per_atom": 0, "magnetic_order": "antiferromagnetic"}, "notes_on_the_results": {"notes": ["The direction of the lowest principal value lies along b.", "The conductivity would be 7% higher without four-phonon scattering, and unchanged in the relaxation-time approximation.", "Our own correction for the longest sound waves, which phono3py's mesh samples poorly, gives 19% of the conductivity.", "The grains' walls are taken to scatter every phonon. The conductivity in grains includes 0.43 W/(m K) of tunnelling, which was calculated again with the walls' scattering added to the modes' widths. The values by axis within one grain include tunnelling.", "Tunnelling isn't calculated again for the mean values without four-phonon scattering and with one isotope of each element, but is held at 0.43 W/(m K).", "By the fitted force constants, the lowest optical mode at Γ is 81 cm⁻¹, moving the atoms mostly along b, with 65% of its kinetic energy on La, 17% on O and 17% on Sr; and the lowest mode of the waves that double the cell, at q = (0, 0, 1/2), is 64 cm⁻¹, moving the atoms mostly along b, with 47% of its kinetic energy on La, 24% on Sr, 16% on O and 11% on Ru. A mode can be low because its atoms are heavy, so these shares needn't show which atom is held most loosely.", "A separate calculation of its harmonic spectrum, by frozen waves, found no imaginary mode at its own wavevectors.", "The remaining notes are on the crystal's structure and ground state.", "Without a U, the gap in r²SCAN of a compound with moments on an open d shell can be several times too narrow.", "The ground state leaves out spin–orbit coupling, which is strong on Ru, and can change or remove the moments, and with them the order and any gap."]}, "run_times": {"this_property": ["Drawing of randomly displaced supercells: 6 s on 4 vCPUs (AMD EPYC).", "r²SCAN single point, 74 runs (spin-polarised): from 36 s (120 atoms, 4 k-points) to 5.2 min (200 atoms, 12 k-points) on 16 vCPUs, summing to 1.9 h.", "PBEsol+U single point (40 atoms, 16 k-points, spin-polarised): 44 s on 4 vCPUs (AMD EPYC).", "PBEsol+U single point (40 atoms, 75 k-points, spin-polarised): 34 s on 16 vCPUs (AMD EPYC).", "PBEsol+U relaxation (40 atoms, 16 k-points, spin-polarised, 6 steps): 30 s on 16 vCPUs (AMD EPYC).", "PBEsol+U single point with band energies, 3 runs (40 atoms, 75 k-points, spin-polarised): from 51 s (bands at 17 k-points) to 90 s (bands at 69 k-points) on 16 vCPUs (AMD EPYC), summing to 3.6 min.", "PBEsol+U DFPT permittivity and Born charges with their ground state (40 atoms, 60 k-points, further k-points of its own for the field's response, spin-polarised): 2.6 min on 16 vCPUs (AMD EPYC).", "phono3py and FourPhonon, phonon Boltzmann transport with three-phonon scattering and randomly sampled four-phonon processes, after a fit of force constants to given forces (20 atoms, 405 three-phonon q-points): 13 min on 16 vCPUs (AMD EPYC).", "Together these used 36 vCPU-hours."]}}